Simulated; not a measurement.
{"formula": "Ca2Ta2O7", "space_group": "C2/m", "property": "infrared spectrum", "method": {"name": "r²SCAN, from the harmonic vibrations at Γ and the Born charges", "program": "dft", "known_error": "In our tests of r²SCAN on 200 measured infrared and Raman lines of 41 crystals, half of the frequencies were within 1.6% and nine in ten within 7%, soft ones worst, but no intensity was compared with a measurement."}, "notes": ["By symmetry, the optical modes are 8Ag + 7Bg, seen in Raman spectra alone; and 6Au + 9Bu, seen in infrared spectra alone.", "Only a few kinds of bond are examined in naming a mode's motion, so it may also stretch others.", "The lines are at their harmonic, transverse frequencies. Stability away from Γ wasn't calculated. Intensities are areas, averaged over directions and for a mole of the formula as it's written. A relative one has the largest as 100, and is null where symmetry forbids the line. Brackets give the direction of the field that is absorbed. Only the main shares of the kinetic energy are given.", "The values leave out spin–orbit coupling.", "The remaining notes are on the crystal's structure and ground state.", "In a wide-gap oxide of Ti, V, Nb, Ta, Mo or W, the gap in r²SCAN is typically 0 to 15% below the measured edge of absorption, by our tests."], "caution": "Some of these results are doubtful; see the notes after them.", "values": {"infrared_active_lines": 15, "strongest_line_cm-1": 726, "its_intensity_km_per_mol": 2241, "total_intensity_km_per_mol": 9857, "highest_polar_longitudinal_frequency_cm-1": 950, "lines": [{"frequency_cm-1": 70, "symmetry": "Bg", "relative_intensity": null, "raman_active": true, "kinetic_energy": "Ta 52%, O 47%"}, {"frequency_cm-1": 144, "symmetry": "Ag", "relative_intensity": null, "raman_active": true, "kinetic_energy": "Ta 70%, O 21%"}, {"frequency_cm-1": 149, "symmetry": "Bu (⊥ b)", "relative_intensity": 8, "raman_active": false, "kinetic_energy": "Ca 49%, Ta 26%, O 25%"}, {"frequency_cm-1": 158, "symmetry": "Au (∥ b)", "relative_intensity": 0, "raman_active": false, "kinetic_energy": "O 97%"}, {"frequency_cm-1": 171, "symmetry": "Au (∥ b)", "relative_intensity": 4, "raman_active": false, "kinetic_energy": "O 76%, Ca 23%"}, {"frequency_cm-1": 176, "symmetry": "Bg", "relative_intensity": null, "raman_active": true, "kinetic_energy": "Ca 65%, O 26%"}, {"frequency_cm-1": 186, "symmetry": "Bu (⊥ b)", "relative_intensity": 11, "raman_active": false, "kinetic_energy": "O 78%, Ca 15%"}, {"frequency_cm-1": 200, "symmetry": "Bg", "relative_intensity": null, "raman_active": true, "kinetic_energy": "Ca 43%, O 38%, Ta 20%"}, {"frequency_cm-1": 204, "symmetry": "Ag", "relative_intensity": null, "raman_active": true, "kinetic_energy": "Ta 69%, Ca 25%"}, {"frequency_cm-1": 252, "symmetry": "Bu (⊥ b)", "relative_intensity": 6, "raman_active": false, "kinetic_energy": "O 64%, Ca 22%"}, {"frequency_cm-1": 261, "symmetry": "Au (∥ b)", "relative_intensity": 9, "raman_active": false, "kinetic_energy": "Ca 60%, O 28%"}, {"frequency_cm-1": 261, "symmetry": "Ag", "relative_intensity": null, "raman_active": true, "kinetic_energy": "Ca 48%, Ta 37%"}, {"frequency_cm-1": 269, "symmetry": "Bu (⊥ b)", "relative_intensity": 27, "raman_active": false, "kinetic_energy": "O 53%, Ca 46%"}, {"frequency_cm-1": 281, "symmetry": "Bg", "relative_intensity": null, "raman_active": true, "kinetic_energy": "O 97%"}, {"frequency_cm-1": 297, "symmetry": "Ag", "relative_intensity": null, "raman_active": true, "kinetic_energy": "O 80%"}, {"frequency_cm-1": 302, "symmetry": "Bg", "relative_intensity": null, "raman_active": true, "kinetic_energy": "Ca 85%"}, {"frequency_cm-1": 314, "symmetry": "Bu (⊥ b)", "relative_intensity": 64, "raman_active": false, "kinetic_energy": "O 65%, Ca 31%"}, {"frequency_cm-1": 336, "symmetry": "Au (∥ b)", "relative_intensity": 7, "raman_active": false, "kinetic_energy": "O 93%"}, {"frequency_cm-1": 347, "symmetry": "Ag", "relative_intensity": null, "raman_active": true, "kinetic_energy": "O 90%"}, {"frequency_cm-1": 386, "symmetry": "Bg", "relative_intensity": null, "raman_active": true, "kinetic_energy": "O 95%"}, {"frequency_cm-1": 398, "symmetry": "Bu (⊥ b)", "relative_intensity": 15, "raman_active": false, "kinetic_energy": "O 91%"}, {"frequency_cm-1": 461, "symmetry": "Au (∥ b)", "relative_intensity": 3, "raman_active": false, "kinetic_energy": "O 97%"}, {"frequency_cm-1": 462, "symmetry": "Ag", "relative_intensity": null, "raman_active": true, "kinetic_energy": "O 97%"}, {"frequency_cm-1": 615, "symmetry": "Bu (⊥ b)", "relative_intensity": 79, "raman_active": false, "kinetic_energy": "O 90%", "motion": "stretches Ta–O"}, {"frequency_cm-1": 673, "symmetry": "Ag", "relative_intensity": null, "raman_active": true, "kinetic_energy": "O 94%", "motion": "stretches Ta–O"}, {"frequency_cm-1": 711, "symmetry": "Bu (⊥ b)", "relative_intensity": 85, "raman_active": false, "kinetic_energy": "O 93%", "motion": "stretches Ta–O"}, {"frequency_cm-1": 726, "symmetry": "Au (∥ b)", "relative_intensity": 100, "raman_active": false, "kinetic_energy": "O 89%", "motion": "stretches Ta–O"}, {"frequency_cm-1": 763, "symmetry": "Bg", "relative_intensity": null, "raman_active": true, "kinetic_energy": "O 90%", "motion": "stretches Ta–O"}, {"frequency_cm-1": 864, "symmetry": "Ag", "relative_intensity": null, "raman_active": true, "kinetic_energy": "O 98%", "motion": "stretches Ta–O"}, {"frequency_cm-1": 905, "symmetry": "Bu (⊥ b)", "relative_intensity": 21, "raman_active": false, "kinetic_energy": "O 100%", "motion": "stretches Ta–O"}]}, "structure": {"cell": {"a": 6.709, "b": 9.698, "c": 5.514, "beta": 100.68}, "sites": [["Ca", "4g", 0, 0.3122, 0], ["Ta", "4i", 0.255, 0, 0.3906], ["O", "2c", 0, 0, 0.5], ["O", "4i", 0.4345, 0, 0.707], ["O", "8j", 0.2265, 0.1588, 0.2055]], "relaxed_in": "r²SCAN", "starting_structure": "a calculated one from the Alexandria database"}, "ground_state": {"method": "r²SCAN", "program": "dft", "energy_above_hull_meV_per_atom": 58, "magnetic_order": "none"}, "notes_on_the_results": {"notes": ["The second strongest line, at 711 cm⁻¹, is 85% as strong as the strongest, so a small error could make them change places.", "The Born charges, as means over directions and each element's atoms, are 2.56 for Ca, 4.80 for Ta and −2.10 for O. A line's dipole needn't follow from the mean Born charges, since their principal values run from 4.03 to 6.27 for Ta and from −6.13 to −0.76 for O.", "The remaining notes are on the crystal's structure and ground state.", "The crystal lies 58 meV per atom above another structure of this formula, one built by analogy with a form of Ca₂Nb₂O₇, in space group P2_1.", "Another structure of this formula, a measured one (COD 1001177) in space group Fd-3m, lies 42 meV per atom below the crystal."]}, "run_times": {"this_property": ["r²SCAN DFPT Γ-point phonons, permittivity and Born charges with their ground state (11 atoms, 60 k-points, further k-points of its own for the field's response): 20 s on 16 vCPUs (AMD EPYC)."]}}